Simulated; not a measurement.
{"formula": "BaCuCrTe3", "space_group": "Cmcm", "property": "magnetic ground state among collinear orders", "method": {"name": "r²SCAN+rVV10", "program": "dft", "known_error": "On metals of V to Ni other than oxides and halides in our tests, it told rightly whether a magnet has a net moment or is an antiferromagnet in 82 of 96, made strong magnets' net moments 14% too large on average, and gave moments to 13 of 22 that have no magnetic order. Its competing phases and elements may have used any of our builds. Put on one zero, their energies agreed within 0.13 meV per atom in nine of ten, but about one magnetic run in fifty ended in another state."}, "notes": ["The moments are spins alone, and a site's is that within a sphere whose radius is about 0.4 of its atom's shortest bond.", "A label such as Te1 counts that element's sites, in the structure's order.", "The values with spin–orbit coupling rest on a further run, with no atom moved and the spins started along c. All the others leave it out.", "The polarisation is averaged over about 0.1 eV.", "Moments that are too large can reverse the polarisation's sign, as they do in iron.", "In our tests, without rVV10, r²SCAN made most magnetic metals' net moments too large, a few by over half. A weak moment can be several times too large, and even a large one may not be real."], "caution": "Some of these results are doubtful; see the notes after them.", "values": {"magnetic_order": "ferromagnetic", "kind_of_order_is_decided_in_this_method": false, "net_moment_μB_per_formula_unit": 3.04, "magnetisation_T": 0.22, "site_moments_μB": {"Cu": -0.04, "Cr": 3.38, "Te1": -0.08, "Te2": -0.1}, "spin_polarisation_at_fermi_level_percent": 57, "with_spin_orbit": {"sizes_of_spin_moments_μB": {"Cr": 3.39}, "net_spin_moment_μB_per_formula_unit": 3.1}, "without_it_on_the_same_k_points": {"sizes_of_spin_moments_μB": {"Cr": 3.38}, "net_spin_moment_μB_per_formula_unit": 3.03}, "list_of_orders": [{"order": "spins opposed in none of the Cr–Cr pairs at 4.26 Å, none at 5.42 Å and all at 7.41 Å", "energy_meV_per_magnetic_atom": -0.1}, {"order": "parallel spins", "energy_meV_per_magnetic_atom": 0}, {"order": "spins opposed in none of the Cr–Cr pairs at 4.26 Å, half at 5.42 Å and all at 7.41 Å", "energy_meV_per_magnetic_atom": 28}, {"order": "spins opposed in none of the Cr–Cr pairs at 4.26 Å, half at 5.42 Å and none at 7.41 Å", "energy_meV_per_magnetic_atom": 33}, {"order": "spins opposed in none of the Cr–Cr pairs at 4.26 Å, all at 5.42 Å and all at 7.41 Å", "energy_meV_per_magnetic_atom": 35}]}, "structure": {"cell": {"a": 4.264, "b": 14.19, "c": 10.842}, "sites": [["Ba", "4c", 0, 0.2416, 0.25], ["Cu", "4c", 0, 0.5381, 0.25], ["Cr", "4a", 0, 0, 0], ["Te", "4c", 0, 0.9362, 0.25], ["Te", "8f", 0, 0.3728, 0.5412]], "relaxed_in": "r²SCAN+rVV10", "starting_structure": "a calculated one from the Open Quantum Materials Database"}, "ground_state": {"method": "r²SCAN+rVV10", "program": "dft", "energy_above_hull_meV_per_atom": 58}, "notes_on_the_results": {"notes": ["By their coarse meshes of k-points, the list's energies can be several meV off.", "The magnetic order is undecided, since the lowest states are too close to rank with confidence. One of them has opposed spins and no net moment, and the values are for another. The pairs that Te bridges at over 140° are Cr–Te–Cr at 5.42 Å (143°).", "This is the lowest state found from nine collinear starts. The list's distances and energies, per Cr, are from rougher runs with fewer k-points, on the structure relaxed from parallel spins. With the full k-points, and relaxed only where that promised a gain, the best other state lies 0.1 meV per Cr higher. The list leaves out further states, from +42 up.", "It isn't a half-metal: the minority spin has a gap of 0.81 eV, but the Fermi level lies 0.17 eV below it."]}}